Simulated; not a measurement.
{"formula": "NaAuF4", "space_group": "I4/mcm", "property": "relaxed structure and formation energy", "method": {"name": "r²SCAN", "program": "our DFT code", "known_error": "On oxides and halides in our tests, it missed measured formation enthalpies by 0.07 eV per atom and volumes by 1% on average. Its competing phases and elements may have used one too. Put on one zero, their energies agreed within 0.13 meV per atom in nine of ten, but about one magnetic run in fifty ended in another state."}, "notes": ["A learned potential took the relaxation's first steps, and DFT finished it. No distortion of lower symmetry was looked for, except any that an order of spins or orbitals brings, so the crystal may be unstable against one.", "The values with spin–orbit coupling rest on a further run, with no atom moved. All the others leave it out. In our tests on six compounds, our DFT code and VASP differed by 0.01 eV per atom on average in the coupling's effect on the formation energy.", "The hull is built from a list of measured and predicted phases of these elements, in the same method. Most of those were relaxed by a learned potential and then loosely by DFT, which in a few left the potential's cell as it was.", "In our tests the cohesive energies of 22 transition metals missed by 0.4 eV per atom on average, and a compound carries its elements' errors in proportion.", "The formation energy is relative to bcc Na, fcc Au and F₂ molecules.", "In our tests on compounds of Rh, Ir, Pd, Pt or Au with oxygen or a halogen, the gap in r²SCAN was typically 30 to 50% narrower than HSE06's, which may itself be too wide."], "caution": "Some of these results are doubtful; see the notes after them.", "structure": {"cell": {"a": 5.614, "c": 10.438}, "sites": [["Na", "4a", 0, 0, 0.25], ["Au", "4d", 0, 0.5, 0], ["F", "16l", 0.1736, 0.6736, 0.1305]], "relaxed_in": "r²SCAN", "before_relaxation": {"source": "a measured one from the Crystallography Open Database", "space_group": "I4/mcm", "cell": {"a": 5.64, "c": 10.49}, "sites": [["Na", "4a", 0, 0, 0.25], ["Au", "4d", 0, 0.5, 0], ["F", "16l", 0.177, 0.677, 0.135]]}}, "values": {"formation_energy_eV_per_atom": -1.915, "energy_above_hull_meV_per_atom": 0, "cohesive_energy_eV_per_atom": 3.25, "band_gap_eV": 2.59, "gap_is_direct": true, "least_direct_gap_eV": 2.59, "density_g_per_cm3": 5.97, "volume_Å3_per_atom": 13.71, "magnetic_order": "none", "formation_energy_with_spin_orbit_eV_per_atom": -1.934, "band_gap_with_spin_orbit_eV": 2.55, "least_direct_gap_with_spin_orbit_eV": 2.55, "dimensions_of_bonding": 3, "is_polar": false, "nearest_neighbours_Å": {"Au–F": 1.94, "Na–F": 2.42}, "neighbours": {"Na": "8 F at 2.42 Å [NaF₈ square antiprism]", "Au": "4 F at 1.94 Å [AuF₄ square]", "F": "1 Au at 1.94 Å and 2 Na at 2.42 Å"}, "shortest_distances_of_other_pairs_Å": {"Na–Au": 3.83, "Na–Na": 3.97, "Au–Au": 3.97}, "lowest_mixture_of_other_formulas": [{"formula": "NaAu2F7", "space_group": "C2/c", "share_of_atoms": 0.833, "formation_energy_eV_per_atom": -1.589, "structure_is_by_analogy": true}, {"formula": "NaF", "space_group": "Fm-3m", "share_of_atoms": 0.167, "formation_energy_eV_per_atom": -2.951, "structure_is_from": "the Materials Project"}], "energy_above_that_mixture_meV_per_atom": -98}, "measured": ["Measured at an unlisted temperature: a = 5.640 Å and c = 10.490 Å (Hoppe and Homann, Zeitschrift für anorganische und allgemeine Chemie, 1970; COD 1510141). The relaxed volume is 1.4% smaller. In the measured cell, the relaxed fractional coordinates put every atom within 0.06 Å of its measured place.", "Measured: density 5.88 g/cm³ (KBrF4 type, powder, X-ray density).", "Measured: volume 13.90 Å³/atom (diffraction)."], "notes_on_the_results": {"notes": ["Through its 8 F, Na shares edges with 4 Na, and corners with 8 Au. Through its 4 F, Au shares corners with 8 Na.", "Learned potentials relaxed some other structures of this formula and put them higher, and DFT didn't calculate them, so one may still be lower.", "The relaxed crystal is itself among the listed phases, one from the Materials Project, and the Materials Project or the COD lists a sample in its space group.", "No moments survive from a start with parallel spins.", "The band gap is direct, at the zone-boundary point k = (0.5, 0.5, 0). Here k is in the reciprocal axes of the conventional cell."]}, "run_times": {"relaxation_and_ground_state": ["Our DFT code, r²SCAN single point, 3 runs (12 atoms): from 6 s (32 k-points) to 10 s (245 k-points) on 4 vCPUs (AMD EPYC), summing to 26 s.", "Our DFT code, r²SCAN relaxation (12 atoms, 75 k-points, 6 steps): 8 s on 4 vCPUs (AMD EPYC).", "Our DFT code, r²SCAN single point with band energies, 2 runs (12 atoms, 75 k-points): 6 s (bands at 16 k-points) and 14 s (bands at 62 k-points) on 4 vCPUs (AMD EPYC).", "Our DFT code, r²SCAN+SOC single point with band energies (12 atoms, 32 k-points, bands at 6 k-points): 8 s on 4 vCPUs (AMD EPYC).", "Together these used 4.1 vCPU-minutes."]}}